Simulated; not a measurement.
{"formula": "In2Nb6VCl18", "space_group": "R-3", "property": "band gap and magnetic moments under pressure", "method": {"name": "r²SCAN+U (U = 1 eV on V), from cells of slightly less and more volume with the shape and atoms relaxed, at 0 K", "program": "dft", "known_error": "In our tests of r²SCAN on nine mostly stiff crystals without moments, the gap's dE/d ln V was on average 1.0 eV from the measured one and its dE/dP 7 meV per GPa, though a soft crystal's error per GPa can be many times that, and those tests say nothing of a magnet's slopes."}, "notes": ["The remaining notes are on the crystal's structure and ground state.", "In our tests on five chlorides and bromides, the gap in r²SCAN with a U was up to 1.5 eV too narrow.", "r²SCAN+U can choose the wrong magnetic order, or give one to a crystal that really has none."], "caution": "Some of these results are doubtful; see the notes after them.", "values": {"gap_slope_with_pressure_meV_per_GPa": -31.7, "gap_slope_with_log_volume_eV": 1.01, "least_direct_gap_slope_with_log_volume_eV": 0.84, "log_moment_slope_with_log_volume": -0.02, "hydrostatic_bulk_modulus_GPa": 32.0}, "structure": {"cell": {"a": 9.193, "c": 25.333}, "sites": [["In", "6c", 0, 0, 0.2787], ["Nb", "18f", 0.0438, 0.2017, 0.5471], ["V", "3a", 0, 0, 0], ["Cl", "18f", 0.0298, 0.2414, 0.942], ["Cl", "18f", 0.0484, 0.2438, 0.1675], ["Cl", "18f", 0.0507, 0.2364, 0.3889]], "relaxed_in": "r²SCAN+U (U = 1 eV on V)", "starting_structure": "a calculated one from the Materials Cloud three-dimensional crystals database, as copied in the data set Massive Atomic Diversity"}, "ground_state": {"method": "r²SCAN+U", "program": "dft", "energy_above_hull_meV_per_atom": 9, "band_gap_eV": 0.8, "magnetic_order": "ferromagnetic", "kind_of_order_is_decided_in_this_method": false}, "notes_on_the_results": {"notes": ["With 2% less and more volume (steps of 0.02 in ln V), and the shape and atoms relaxed, in the same magnetic order, the pressure changes by +0.69 and −0.59 GPa, which is a bulk modulus of 32.0 GPa. Each 1% of volume changes a by 0.37% and c by 0.26%.", "The r²SCAN+U gap changes by −21 meV when squeezed and by +19 meV when stretched, so dE/d ln V is 1.01 eV and dE/dP is −31.7 meV per GPa.", "The least direct gap changes by −18 meV when squeezed and by +16 meV when stretched, so its dE/d ln V is 0.84 eV and its dE/dP is −26.4 meV per GPa.", "The integral of the spin density's size, which is 0.12 μB per atom, changes by +0.05% when squeezed and by −0.05% when stretched, so d ln m/d ln V is −0.02. The net moment doesn't change.", "A slope of under 1 eV in the volume is within the method's error, so even its sign is unsure.", "The remaining notes are on the crystal's structure and ground state.", "The magnetic order is undecided, since the lowest states are too close to rank with confidence. The spins lie 9.2 Å or more apart and hardly couple, so they would be paramagnetic at all but the lowest temperatures."]}, "run_times": {"this_property": ["r²SCAN+U relaxation in a fixed cell, 7 runs (27 atoms, 4×4×4 k-mesh, spin-polarised): from 23 s (1 step) to 55 s (5 steps) on 16 vCPUs (AMD EPYC), summing to 4.0 min.", "r²SCAN+U single point with band energies, 3 runs (27 atoms, 4×4×4 k-mesh, bands at 32 k-points, spin-polarised): 26 to 38 s each on 16 vCPUs (AMD EPYC), summing to 90 s.", "Together these used 89 vCPU-minutes."]}}